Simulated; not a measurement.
{"fragment": "NH3", "formula": "H3N", "covered_by": "(Cp)*, 3 in the cell, or 1.7 a nm²", "abbreviations": {"Cp": "cyclopentadienyl, C5H5"}, "face": "Rh(211)", "about": "Part of a network of reactions for the thermal atomic layer deposition of Rh on itself. The slab was cut from the crystal at rev-vdW-DF2's lattice (a = 3.811 Å), and is 8.4 Å thick, with its lowest 50% of atoms held. It has (111) terraces three atoms wide, between (100) steps. In rev-vdW-DF2's tests of this slab with Cl, CO and an adatom, a finer k-mesh than the energies' moved an energy of adsorption by up to 0.02 eV (1.3%), a wider cell (where the site was the same) by 0.006 eV (0.4%), and more held layers by 0.03 eV (1.7%), where the percentages are of those energies' mean size. The clean slab has no moment in rev-vdW-DF2, but r²SCAN+rVV10 has a magnetic state that is 2 meV an atom lower, which isn't used.", "method": "Plane-wave PAW DFT in our DFT code. rev-vdW-DF2 made the structures and vibrations, from starts that learned potentials proposed, and r²SCAN+rVV10, optB88-vdW and RPBE are single points on those structures. optB88-vdW is close kin to rev-vdW-DF2, so their agreement shows little. RPBE has no dispersion, so it binds large fragments too weakly, to the slab and to each other. A star marks what is adsorbed. Energies are electronic, with no zero-point energy unless they say so. PET-MAD ran with D3 dispersion. The slab is Rh120, with its lowest 60 atoms held, in a cell of 1.78 nm² by 25 Å, with a dipole correction. Its k-mesh is 2×2 shifted for structures and 2×2 shifted for energies, which are extrapolated from a Gaussian smearing of 0.2 eV. Each energy had a search for lower electronic states. rev-vdW-DF2's also tested for a magnet, and the other methods have spin only where it found one. In a bond or a structure the slab's atoms are marked (s) and the layer's (l), and z is from the slab's highest atom under the layer alone. Atoms count as bonded within 1.22 times the sum of their covalent radii plus 0.1 Å, and hollows of different stacking aren't told apart. Wavenumbers are with the slab held still, so by the reduced mass the stretch of a bond to one of its atoms is too low, by up to about half where that atom is much the lighter. The layer is held still too, so the stretch of a heavy atom's bond to one of its light atoms can be several times too low. The layer's copies are spectators, and whatever the equation names is added to them. Every structure has that same count, which stay whole on the slab but are arranged anew, and its energy is taken against the layer alone, as its own search arranged it, which needn't be the lowest way. What is added can squeeze the spectators into the rest of a small cell, which can cost more than on a wide face at this coverage. Only a metal atom that is added, bare or in a complex, may bond to spectators, and not if one of its ligands is their like. Any other bond to one counts as another species, and so as another step. Whether such a layer would form, or last at a process's temperature, isn't tested here.", "the_layer_alone_in_rev-vdW-DF2": {"copies_by_their_bonds": {"C to 1 Rh (×5)": 3}}, "known_errors": ["Against 9 binding energies of H, O and small molecules on Ru, Rh and Ir, derived from measurements, the mean absolute error was 0.33 eV (29% of the mean size) in rev-vdW-DF2, 0.49 (43%) in r²SCAN+rVV10, 0.33 (29%) in optB88-vdW and 0.29 (25%) in RPBE. In rev-vdW-DF2, all of them were too strong. RPBE's error is mostly that of NH₃ and two alkanes, which it binds too weakly or not at all. In rev-vdW-DF2, 7 differences between them of over 0.2 eV (0.61 on average) were 25% off, and 100% had the right sign. So rev-vdW-DF2 missed our pass mark (0.2 eV and 25%, with differences under 50% off and 85% right in sign). Trends between faces are barely tested. No measured case had a halogen, a precursor or a large ligand, or was on Mo or a compound.", "That check is of clean faces. Among spectators only two values were checked, water's binding among O on Ru and CO's barrier to burning among O on Rh (with 0.44 of a layer, against the measured 0.5), and the mean absolute error was 0.18 eV (20% of the mean size) in rev-vdW-DF2, 0.33 (37%) in r²SCAN+rVV10, 0.18 (21%) in optB88-vdW and 0.27 (30%) in RPBE. These are too few for a pass.", "A lower arrangement may exist. A fragment that is no step's reactant has seldom had such a start.", "Of 161 random states and tops on covered faces, a search twice as long from another seed found one lower by over 0.1 eV for 29 (18%), by 1.12 eV at most, and only a higher one for 25. It found one for 1 of the 2 that had none.", "In 14 random cases with no spin in the narrower cells, VASP's r²SCAN+rVV10 gave the saddles' heights over their two ends within 0.008 eV of this program's on average (1.0% of their mean size), and 0.04 eV at worst."], "search": "The learned potential PET-MAD relaxed 66 starts, and then 32 changes to the lowest. Another learned potential relaxed the lowest again. DFT relaxed 4 of the proposed structures.", "reaction": "NH3(g) → NH3*", "its_energy_eV": {"covered": {"rev-vdW-DF2": -1.0, "r²SCAN+rVV10": -1.12, "optB88-vdW": -1.01, "RPBE": -0.48, "range": "0.64 eV, 71% of their mean size (0.12 eV without RPBE)", "signs": "agree"}, "clean": {"rev-vdW-DF2": -1.21, "r²SCAN+rVV10": -1.32, "optB88-vdW": -1.2, "RPBE": -0.71}}, "rise_from_the_clean_face_eV": {"rev-vdW-DF2": 0.21, "r²SCAN+rVV10": 0.2, "optB88-vdW": 0.2, "RPBE": 0.22, "range": "0.02 eV, 10% of their mean size (0.01 eV without RPBE)", "signs": "agree"}, "in_rev-vdW-DF2": {"bonded": "N to 1 Rh", "bonded_on_the_clean_face": "N to 1 Rh", "bonds_to_the_slab_Å": {"N1–Rh(s)": [2.15]}, "own_bonds_Å": {"N1–H2": 1.02, "N1–H3": 1.02, "N1–H4": 1.03}, "bader_charge_e": 0.15, "bader_charges_e": {"N1": -1.0, "H2": 0.38, "H3": 0.38, "H4": 0.39}, "work_function_eV": {"the_layer_alone": 4.18, "with_it": 3.85}, "wavenumbers_cm-1": "66 74 88 336 555 587 1102 1565 1576 3276 3402 3454", "to_the_nearest_spectators_Å": ["H2–H(l) 3.02", "H4–H(l) 3.36", "H3–H(l) 4.56"], "structure_Å": "N1 0.00 0.00 1.80; H2 0.10 -0.87 2.33; H3 -0.40 0.73 2.40; H4 0.93 0.31 1.48; Rh(s) -1.12 -0.29 -0.01; H(l) 2.58 -2.44 1.63; H(l) 3.41 2.49 2.09; H(l) -3.69 3.88 2.08"}, "notes": ["Some of the clean face's values are from a cell of another width."], "run_times": ["a search for a fragment's layers with the learned potential PET-MAD (220 atoms): 8,551 s on 16 vCPUs (AMD EPYC).", "anneals by molecular dynamics, and relaxations with a learned potential, and not DFT (150 atoms): 144 s on one shared H100.", "relaxations with a learned potential, and not DFT, 2 runs (150 to 154 atoms): 2 s each on one shared H100.", "rev-vdW-DF2 relaxation of a slab in our DFT code, 8 runs (150 to 154 atoms): 359 to 1,050 s each on 16 vCPUs (AMD EPYC, Intel Xeon).", "rev-vdW-DF2 single point on a slab in our DFT code, with a search for lower electronic states, 4 runs (150 to 154 atoms): 117 to 894 s each on 16 vCPUs (AMD EPYC, Intel Xeon).", "a search for a fragment's poses with the learned potential PET-MAD (124 atoms): 209 s on 16 vCPUs (Intel Xeon).", "a search for a fragment's poses among spectators with the learned potential PET-MAD (154 atoms): 713 s on 16 vCPUs (AMD EPYC).", "r²SCAN+rVV10 single point on a slab in our DFT code, with a search for lower electronic states, 2 runs (150 to 154 atoms): 335 to 624 s each on 16 vCPUs (AMD EPYC, Intel Xeon).", "optB88-vdW single point on a slab in our DFT code, with a search for lower electronic states, 2 runs (150 to 154 atoms): 110 to 198 s each on 16 vCPUs (AMD EPYC, Intel Xeon).", "RPBE single point on a slab in our DFT code, with a search for lower electronic states, 2 runs (150 to 154 atoms): 78 to 93 s each on 16 vCPUs (AMD EPYC, Intel Xeon).", "rev-vdW-DF2 force constants of an adsorbate by finite differences in our DFT code (154 atoms): 1,286 s on 16 vCPUs (AMD EPYC)."]}